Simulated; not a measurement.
{"material": "amorphous SiO₂/largely crystalline HfO₂ with an oxide layer of 75% Mg and 25% Y", "family": "dipole layers between amorphous silica and largely crystalline hafnia", "design": {"dopant": "Mg", "codopant": "Y", "share": 25}, "added_cations_1e14_per_cm2": {"Mg": 5.44, "Y": 1.81}, "method": "Learned potentials made this structure. NEP89 quenched the two films, and PET-MAD relaxed them, and then, with every mass set to 25 u, melted the middle of the stack at 5000 K, held it at 3200 K for 4.5 ps, cooled it to 1400 K in 9 ps and then to 100 K, and relaxed it. r²SCAN at 500 eV (PAW, Γ point, dipole correction) then relaxed it for up to 12 steps, towards 0.12 eV/Å. Atoms tagged 0 stayed where the potentials put them, and those tagged 2 moved as one body. The undoped stacks' and crystalline oxides' values were calculated beforehand in the DFT code, with the same PAW files. A threshold shift is the vacuum step of a blank, which is the same stack with a layer of HfO₂, less this stack's.", "check_against_measurements": "This method missed its check: for six elements, differences between mean shifts were 0.32 V off, where 0.25 was allowed and predicting no change gives 0.44. That supports a large change's direction, and not its size. The other quantities are unchecked. Measured with Y alone, in other stacks: −0.14 V for 0.1 nm of its oxide, and −0.22 V for 0.7 nm (Zheng et al., IEEE Transactions on Electron Devices, 2022).", "limits": "There is no silicon channel, gate metal or fixed charge, and the layer was put at the interface by hand. The potentials have no explicit long-range electrostatics. PET-MAD's energies favour large dipoles more than r²SCAN's do, so it probably exaggerates differences between layers. The slab's free faces can set its gap. The melt's height is fixed by an assumed volume for each oxide, which the added thickness mostly repeats.", "note": "This is one small glass. Its step scatters from glass to glass by 0.6 to 1.2 V, depending on the layer, so only the mean of many is a prediction. A state's shares are as the DFT code divides it among the atoms, and another division would give other shares.", "zero_of_the_shifts": "The blank only adds HfO₂ to HfO₂, which should shift nothing, yet its vacuum step lies 0.26 ± 0.05 V from that of the stack with no layer, for an unknown cause. So the zero of these shifts is unsure by about that much, and those from the blank were mostly more negative than the measured ones.", "threshold_shift_of_all_cells_V": {"mean": -0.3, "standard_error": 0.068, "cells": 128, "mean_from_the_stack_with_no_layer": -0.035}, "r2SCAN": {"vacuum_step_hafnia_less_silica_eV": -1.998, "slab_gap_eV": 4.098, "highest_filled_state_shares": {"O": 0.94, "Si": 0.01, "Hf": 0.02, "Mg": 0.01, "Y": 0.02}, "lowest_empty_state_shares": {"O": 0.41, "Si": 0.0, "Hf": 0.58, "Mg": 0.01, "Y": 0.0}, "threshold_shift_V": 0.14, "largest_force_left_eV_per_angstrom": 0.07, "dopants": {"Mg": {"effective_coordination_number": 4.61, "oxygen_bond_angstrom": 2.02, "share_of_its_oxygens_on_Si": 0.25, "share_of_its_oxygens_on_Hf": 0.92}, "Y": {"effective_coordination_number": 4.68, "oxygen_bond_angstrom": 2.257, "share_of_its_oxygens_on_Si": 0.55, "share_of_its_oxygens_on_Hf": 0.55}}, "Si_O_Si_bridges": 43, "oxygens_on_one_Si": 10, "O_O_bonds": 0}, "structure_from_the_learned_potentials": {"cell_angstrom": [10.5, 10.5, 29.0], "elements": "O O Si O Si O O O O O Si Si O O O O O O O Si O O Si O O O O O Si O O O O Si O Si O Si O O Si O O O Si O O O Si O Si Si Si Si Si O O O O O O O O O Si Si Si Si O Si O Si Hf O O O Hf Hf O O O O O O Hf Hf O O O O O O O O O O O O O O O Hf Hf O O Hf Hf O O Hf Hf O O O Hf O O Hf Hf Hf O Hf O O O O O Hf O O Hf Hf O Hf O O O O Hf Hf O O Hf Hf O Mg O O Mg O O Mg Mg Mg O O O O Y Y Mg", "tags": "00010011011110000011101100110101000001010110010010111111110011111000000011221221212122212111122122222211211112222122112211212112221121111212111211111111111111111", "positions_angstrom": [[3.497, 2.172, 6.536], [4.709, 10.22, 8.862], [0.591, 2.062, 8.897], [7.399, 2.572, 9.49], [2.102, 1.363, 6.546], [1.678, 7.81, 5.438], [0.729, 2.084, 10.477], [3.178, 3.39, 12.094], [9.574, 1.588, 8.554], [8.811, 0.998, 10.905], [6.77, 3.96, 9.981], [9.278, 4.922, 11.545], [5.436, 3.878, 10.879], [1.025, 2.388, 5.88], [9.637, 4.157, 6.628], [4.038, 8.484, 6.09], [7.383, 0.137, 8.505], [5.687, 0.768, 6.696], [4.834, 7.707, 11.077], [4.112, 4.58, 11.478], [10.212, 5.67, 10.397], [10.448, 8.305, 9.171], [4.466, 0.977, 9.879], [7.815, 4.745, 10.919], [1.365, 6.654, 7.818], [8.922, 6.267, 8.249], [8.614, 7.625, 10.756], [2.363, 7.926, 10.096], [2.509, 8.99, 6.196], [8.113, 8.412, 13.203], [2.26, 10.498, 5.67], [3.095, 0.685, 10.647], [4.19, 7.248, 8.466], [8.236, 1.189, 9.373], [9.948, 6.637, 5.903], [6.011, 10.142, 7.837], [7.526, 5.428, 6.209], [3.794, 7.071, 10.016], [5.747, 3.474, 6.61], [4.487, 9.77, 12.638], [4.978, 2.168, 7.15], [9.219, 6.015, 12.766], [9.71, 3.427, 12.057], [4.911, 2.234, 8.793], [9.001, 5.64, 6.757], [5.241, 7.6, 13.89], [5.216, 6.1, 6.57], [1.629, 1.094, 8.094], [10.035, 1.898, 11.555], [0.963, 3.523, 8.257], [4.43, 8.113, 12.632], [9.531, 6.956, 9.585], [5.464, 0.574, 12.596], [3.462, 2.739, 13.562], [9.217, 7.628, 12.301], [3.478, 5.508, 10.295], [4.344, 5.53, 12.727], [2.138, 2.058, 14.177], [6.573, 4.87, 8.663], [2.074, 9.091, 7.748], [6.892, 0.262, 13.328], [5.661, 0.986, 11.04], [0.18, 0.946, 12.664], [4.723, 1.728, 13.444], [7.839, 9.73, 14.122], [6.244, 4.941, 7.056], [4.938, 7.596, 7.098], [1.471, 7.997, 8.744], [6.199, 8.6, 7.37], [1.042, 6.544, 6.219], [1.518, 5.007, 5.935], [0.704, 3.779, 6.655], [8.0, 1.274, 17.69], [3.007, 2.415, 17.771], [6.361, 6.564, 21.747], [9.861, 4.041, 21.557], [6.39, 3.952, 19.486], [8.111, 5.449, 22.039], [8.106, 9.328, 23.493], [8.133, 0.106, 19.904], [6.361, 4.04, 21.555], [8.216, 5.222, 19.928], [2.86, 6.563, 21.749], [7.774, 2.397, 16.178], [4.61, 5.45, 22.039], [1.109, 0.201, 22.025], [8.114, 6.889, 23.559], [6.264, 5.098, 17.869], [9.86, 1.32, 21.739], [6.266, 0.348, 17.945], [10.184, 7.754, 18.179], [0.726, 1.706, 16.382], [4.562, 5.218, 19.902], [4.608, 9.329, 23.497], [4.61, 6.888, 23.562], [1.138, 5.166, 19.928], [6.358, 9.292, 21.544], [4.608, 4.075, 23.508], [9.86, 6.566, 21.737], [4.608, 1.633, 23.554], [9.861, 9.295, 21.542], [6.361, 8.038, 23.13], [4.362, 6.37, 18.156], [4.558, 10.461, 19.964], [2.86, 9.29, 21.543], [9.675, 9.279, 19.436], [10.052, 4.028, 19.426], [8.13, 2.847, 18.931], [3.738, 3.777, 14.811], [1.109, 5.449, 22.038], [9.861, 8.037, 23.124], [1.111, 4.075, 23.51], [1.11, 1.632, 23.556], [4.79, 6.928, 16.368], [2.86, 8.038, 23.13], [2.859, 1.316, 21.738], [2.481, 7.461, 18.304], [9.156, 8.546, 16.393], [9.86, 2.782, 23.137], [6.36, 2.782, 23.136], [0.967, 2.636, 19.336], [0.604, 0.746, 14.647], [8.109, 4.075, 23.512], [10.064, 5.07, 17.634], [2.858, 4.039, 21.554], [2.788, 5.01, 17.732], [0.184, 8.245, 12.484], [4.608, 0.2, 22.023], [1.105, 6.888, 23.559], [6.36, 1.316, 21.741], [4.255, 5.775, 14.689], [2.86, 3.713, 19.322], [8.11, 1.633, 23.558], [2.972, 9.152, 19.339], [1.055, 10.123, 19.737], [9.406, 10.249, 17.616], [7.26, 9.133, 15.524], [1.109, 9.328, 23.496], [1.181, 6.421, 17.126], [8.11, 0.203, 22.024], [7.862, 8.176, 19.145], [4.869, 8.065, 19.135], [6.341, 9.435, 19.45], [2.86, 2.782, 23.133], [1.717, 9.758, 14.26], [4.428, 1.159, 18.288], [8.088, 6.843, 16.529], [2.845, 7.873, 12.765], [6.465, 7.338, 15.394], [4.85, 2.739, 19.419], [0.216, 7.654, 15.68], [1.461, 1.116, 18.1], [2.328, 2.948, 16.055], [1.441, 7.748, 14.144], [2.26, 6.224, 15.372], [9.279, 10.203, 14.772], [2.977, 10.324, 17.856], [6.226, 5.31, 14.916], [7.641, 4.561, 16.16], [1.948, 9.788, 11.978], [8.503, 6.486, 18.451]]}, "structure_after_r2SCAN": {"cell_angstrom": [10.5, 10.5, 29.0], "elements": "O O Si O Si O O O O O Si Si O O O O O O O Si O O Si O O O O O Si O O O O Si O Si O Si O O Si O O O Si O O O Si O Si Si Si Si Si O O O O O O O O O Si Si Si Si O Si O Si Hf O O O Hf Hf O O O O O O Hf Hf O O O O O O O O O O O O O O O Hf Hf O O Hf Hf O O Hf Hf O O O Hf O O Hf Hf Hf O Hf O O O O O Hf O O Hf Hf O Hf O O O O Hf Hf O O Hf Hf O Mg O O Mg O O Mg Mg Mg O O O O Y Y Mg", "tags": "00010011011110000011101100110101000001010110010010111111110011111000000011221221212122212111122122222211211112222122112211212112221121111212111211111111111111111", "positions_angstrom": [[3.497, 2.172, 6.536], [4.709, 10.22, 8.862], [0.591, 2.062, 8.897], [7.422, 2.583, 9.499], [2.102, 1.363, 6.546], [1.678, 7.81, 5.438], [0.746, 2.038, 10.476], [3.211, 3.42, 12.094], [9.574, 1.588, 8.554], [8.823, 0.983, 10.901], [6.794, 3.972, 9.98], [9.312, 4.927, 11.522], [5.468, 3.875, 10.884], [1.025, 2.388, 5.88], [9.637, 4.157, 6.628], [4.038, 8.484, 6.09], [7.383, 0.137, 8.505], [5.687, 0.768, 6.696], [4.862, 7.743, 11.057], [4.159, 4.601, 11.481], [10.246, 5.671, 10.376], [10.448, 8.305, 9.171], [4.496, 0.982, 9.881], [7.842, 4.773, 10.907], [1.365, 6.654, 7.818], [8.922, 6.267, 8.249], [8.638, 7.617, 10.77], [2.368, 7.928, 10.097], [2.509, 8.99, 6.196], [8.184, 8.405, 13.233], [2.26, 10.498, 5.67], [3.14, 0.705, 10.676], [4.19, 7.248, 8.466], [8.236, 1.189, 9.373], [9.948, 6.637, 5.903], [6.011, 10.142, 7.837], [7.526, 5.428, 6.209], [3.809, 7.09, 10.018], [5.747, 3.474, 6.61], [4.57, 9.796, 12.656], [4.978, 2.168, 7.15], [9.277, 6.009, 12.756], [9.729, 3.426, 12.025], [4.911, 2.234, 8.793], [9.001, 5.64, 6.757], [5.315, 7.612, 13.868], [5.216, 6.1, 6.57], [1.629, 1.094, 8.094], [10.042, 1.888, 11.548], [0.963, 3.523, 8.257], [4.496, 8.144, 12.622], [9.54, 6.953, 9.581], [5.544, 0.596, 12.582], [3.535, 2.755, 13.542], [9.268, 7.622, 12.301], [3.508, 5.528, 10.311], [4.428, 5.544, 12.726], [2.234, 2.032, 14.148], [6.573, 4.87, 8.663], [2.074, 9.091, 7.748], [6.983, 0.282, 13.305], [5.718, 0.982, 11.017], [0.18, 0.971, 12.688], [4.828, 1.781, 13.42], [7.91, 9.747, 14.12], [6.244, 4.941, 7.056], [4.938, 7.596, 7.098], [1.471, 7.997, 8.744], [6.199, 8.6, 7.37], [1.042, 6.544, 6.219], [1.518, 5.007, 5.935], [0.704, 3.779, 6.655], [8.102, 1.37, 17.725], [3.069, 2.53, 17.776], [6.445, 6.671, 21.765], [9.945, 4.148, 21.575], [6.463, 4.076, 19.505], [8.195, 5.556, 22.057], [8.19, 9.435, 23.511], [8.226, 0.211, 19.921], [6.445, 4.147, 21.573], [8.297, 5.341, 19.95], [2.944, 6.67, 21.766], [7.93, 2.469, 16.195], [4.694, 5.557, 22.057], [1.193, 0.308, 22.043], [8.198, 6.996, 23.577], [6.356, 5.226, 17.894], [9.944, 1.428, 21.757], [6.36, 0.47, 17.957], [10.255, 7.835, 18.206], [0.803, 1.748, 16.367], [4.649, 5.342, 19.921], [4.692, 9.436, 23.515], [4.694, 6.995, 23.58], [1.212, 5.282, 19.946], [6.442, 9.399, 21.561], [4.692, 4.182, 23.526], [9.944, 6.673, 21.755], [4.692, 1.74, 23.572], [9.945, 9.402, 21.559], [6.445, 8.146, 23.147], [4.444, 6.487, 18.162], [4.641, 10.585, 19.977], [2.944, 9.397, 21.561], [9.761, 9.375, 19.443], [10.126, 4.145, 19.444], [8.199, 2.964, 18.945], [3.776, 3.809, 14.788], [1.193, 5.556, 22.056], [9.945, 8.144, 23.142], [1.195, 4.182, 23.528], [1.194, 1.74, 23.574], [4.834, 6.996, 16.357], [2.944, 8.145, 23.148], [2.943, 1.423, 21.755], [2.567, 7.593, 18.3], [9.222, 8.617, 16.401], [9.944, 2.889, 23.155], [6.444, 2.889, 23.153], [1.034, 2.751, 19.337], [0.678, 0.763, 14.639], [8.193, 4.182, 23.529], [10.146, 5.16, 17.652], [2.942, 4.146, 21.572], [2.878, 5.135, 17.772], [0.233, 8.242, 12.47], [4.692, 0.307, 22.041], [1.189, 6.995, 23.577], [6.444, 1.423, 21.759], [4.31, 5.816, 14.686], [2.932, 3.832, 19.328], [8.194, 1.74, 23.575], [3.06, 9.271, 19.34], [1.136, 10.234, 19.75], [9.488, 10.333, 17.624], [7.314, 9.184, 15.526], [1.193, 9.435, 23.514], [1.257, 6.518, 17.16], [8.194, 0.31, 22.042], [7.932, 8.296, 19.123], [4.957, 8.194, 19.118], [6.418, 9.56, 19.462], [2.944, 2.889, 23.151], [1.775, 9.777, 14.237], [4.514, 1.275, 18.282], [8.169, 6.906, 16.513], [2.912, 7.898, 12.775], [6.521, 7.388, 15.393], [4.929, 2.864, 19.41], [0.296, 7.737, 15.716], [1.53, 1.217, 18.111], [2.394, 2.97, 16.024], [1.496, 7.765, 14.15], [2.313, 6.263, 15.388], [9.355, 10.208, 14.776], [3.065, 10.439, 17.865], [6.266, 5.339, 14.963], [7.722, 4.632, 16.181], [1.985, 9.788, 11.964], [8.556, 6.585, 18.453]]}, "run_times": ["melt and quench of 2 cells with the learned potential PET-MAD, 64 runs (161 atoms): 2,203 to 5,291 s each on 4 vCPUs (AMD EPYC, Intel Xeon).", "r²SCAN relaxation, 128 runs (161 atoms): 107 to 1,640 s each on 16 vCPUs (AMD EPYC, Intel Xeon).", "HSE06 single point, 4 runs (161 atoms): 355 to 599 s each on 16 vCPUs (AMD EPYC)."]}